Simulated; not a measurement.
{"formula": "Pd6InBi", "space_group": "P4/mmm", "property": "band gap", "method": {"name": "HSE06, without phonons or spin–orbit coupling, but for the values that name the coupling", "program": "dft", "known_error": "In our tests HSE06 closed several narrow gaps, of up to 0.3 eV, and an optical one of 0.75 eV. A zero can also be false where the real crystal has a lower symmetry."}, "structure": {"cell": {"a": 4.043, "c": 8.1}, "sites": [["Pd", "1a", 0, 0, 0], ["Pd", "1b", 0, 0, 0.5], ["Pd", "4i", 0, 0.5, 0.2443], ["In", "1c", 0.5, 0.5, 0], ["Bi", "1d", 0.5, 0.5, 0.5]], "relaxed_in": "r²SCAN", "starting_structure": "a calculated one from the Alexandria database"}, "values": {"band_gap_eV": 0.0, "band_gap_with_spin_orbit_eV": 0.0}, "ground_state": {"method": "r²SCAN", "program": "dft", "energy_above_hull_meV_per_atom": 0, "band_gap_eV": 0.0, "band_gap_with_spin_orbit_eV": 0.0, "magnetic_order": "none"}, "notes_on_the_results": {"notes": ["When HSE06 is made self-consistent with spin–orbit coupling, there is still no gap."]}, "run_times": {"this_property": ["HSE06 single point with band energies (8 atoms, 128 k-points, bands at 4 k-points): 22 s on 16 vCPUs (AMD EPYC).", "r²SCAN+SOC single point with band energies (8 atoms, 192 k-points, with a search for the band edges over many further k-points): 25 s on 16 vCPUs (AMD EPYC).", "HSE06+SOC single point with band energies (8 atoms, 128 k-points, bands at 1 k-point): 67 s on 32 vCPUs (AMD EPYC).", "Together these used 48 vCPU-minutes."]}}